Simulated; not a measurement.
{"formula": "Ta5W2", "space_group": "R-3m", "property": "optical response and colour of a metal", "method": {"name": "r²SCAN", "program": "dft", "known_error": "In our tests on 21 metals, its reflectance near 633 nm missed the measured one by 4 percentage points in the median, but by 19 to 28 in copper, TiN and AuAl₂, and in an earlier test by 38 in VN."}, "notes": ["The spectrum is that of independent particles, without local fields or spin–orbit coupling. The free electrons' damping isn't calculated, but taken as 0.1 eV. The transitions between bands are smeared by 0.1 eV, and their lifetimes, which would smooth peaks and dips, are left out.", "A reflectance is a flat surface's at normal incidence, and the colour is that of its mirror reflection in daylight. They and ε are means over polarisations. The film is free-standing and has that mean ε, and the sunlight is AM1.5G. The sphere is far smaller than the wavelength, and a value for a range is a mean over photon energy.", "The lowest plasmon is taken as the first energy at which ε₁ rises through zero with an ε₂ under 2, or under 5 if that zero is sharp. The strongest peak of energy loss can lie far higher. Over 8 eV ε₁ often grazes zero, so the plasmon can be many eV wide, and another zero could have counted. Its energy hasn't been tested against measurement."], "values": {"unscreened_plasma_energy_of_free_electrons_eV": 6.49, "least_unscreened_plasma_energy_over_polarisations_eV": 5.94, "polarisation_of_plasmon_and_onset": "across c", "lowest_plasmon_eV": 20.83, "interband_onset_eV": null, "reflectance_percent": {"450 nm": 49, "550 nm": 49, "633 nm": 49, "650 nm": 50}, "permittivity_at_633_nm": {"ε1": 0.54, "ε2": 16}, "interband_ε2": {"0.5 eV": 85, "0.75 eV": 64, "1 eV": 30, "1.25 eV": 16, "1.5 eV": 13, "2 eV": 16, "3 eV": 17, "5 eV": 17}, "colour_CIELAB": {"L*": 76, "a*": 0, "b*": 0, "C*": 1}, "sunlight_absorbed_by_an_opaque_piece_percent": 35, "daylight_through_a_10_nm_film_percent": 26, "width_of_hyperbolic_range_eV": 0.0, "absorption_of_a_small_sphere_in_water_um2_per_um3": {"400 to 700 nm": 14, "700 to 1350 nm": 5.5}, "mean_interband_ε2_from_800_to_2500_nm": 37}, "structure": {"cell": {"a": 4.627, "c": 19.628}, "sites": [["Ta", "3a", 0, 0, 0], ["Ta", "6c", 0, 0, 0.1464], ["Ta", "6c", 0, 0, 0.4256], ["W", "6c", 0, 0, 0.2849]], "relaxed_in": "r²SCAN", "starting_structure": "a calculated one from the Alexandria database"}, "ground_state": {"method": "r²SCAN", "program": "dft", "energy_above_hull_meV_per_atom": 5, "magnetic_order": "none"}, "notes_on_the_results": {"notes": ["The DFT code found the electrons' ground state again for the spectrum, with its own PAW datasets, at the structure that an earlier build had relaxed. Since the spectrum nears the absorption edge of a shell in those datasets' cores, the DFT code then generated new datasets on the fly, with more valence electrons, and repeated the SCF. The spectrum is from those. The spectrum's ε₁ includes, at each photon energy, the part from the empty bands above those that are summed, and from the atoms' cores where their datasets allow that.", "The free electrons' plasma energy is 6.49 eV (6.7 across c and 5.9 along c). The plasmon is given for light polarised across c, where the crystal conducts best. That polarisation's ε₁ first rises through zero at 1.90 eV, but with an ε₂ of 15 that is too damped to count as a plasmon. The lowest zero that is sharp, or has little loss, is the plasmon at 20.83 eV.", "Up to 8 eV, the mean ε₂ of the transitions between bands has local peaks of 17 at 2.8 eV and 20 at 5.6 eV. For light polarised across c, the ε₂ of the transitions between bands is already over 1 at 0.3 eV, the lowest energy that is looked at, so no onset is given. A clear window, in which it stays under 1 just above the plasmon, is looked for only where the plasmon lies under 5 eV.", "The absorption of a small sphere of it in water has no strong, clear peak between 0.5 and 5 eV. The sphere's plasmon needs ε₁ near −3.5 and a small ε₂."]}, "run_times": {"this_property": ["r²SCAN single point with independent-particle optics (7 atoms, 500 k-points, 74 empty bands, k·p interpolation between the k-points): 3.0 min on 16 vCPUs (Intel Xeon)."]}}